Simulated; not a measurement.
{"formula": "CaPd4As3", "space_group": "P4/mmm", "property": "electric field gradients and quadrupole couplings", "method": {"name": "r²SCAN", "program": "dft", "known_error": "In our tests on 74 crystals, 83 quadrupole couplings of various elements lay typically 10% from the measured ones, and within 25% four times in five, though small ones can be far off."}, "notes": ["The gradients are for atoms at rest. Vzz is the tensor's principal value of largest size. A coupling is the size of eQVzz/h, for the isotope's tabulated quadrupole moment Q (Stone, IAEA, INDC(NDS)-0833, 2021). A site's number counts its element's sites in the structure's order."], "caution": "Some of these results are doubtful; see the notes after them.", "structure": {"cell": {"a": 4.267, "c": 7.971}, "sites": [["Ca", "1a", 0, 0, 0], ["Pd", "4i", 0, 0.5, 0.3196], ["As", "1b", 0, 0, 0.5], ["As", "2h", 0.5, 0.5, 0.154]], "relaxed_in": "r²SCAN", "starting_structure": "a calculated one from the Alexandria database"}, "values": {"sites": {"Ca": {"Vzz_1e21_V_per_m2": -0.6, "asymmetry": 0.0, "isotope": "43Ca", "quadrupole_coupling_size_MHz": 0.595, "highest_NQR_line_MHz": 0.128}, "Pd": {"Vzz_1e21_V_per_m2": null}, "As1": {"Vzz_1e21_V_per_m2": 6.42, "asymmetry": 0.0, "Vzz_axis": "along c", "isotope": "75As", "quadrupole_coupling_size_MHz": 48.3, "highest_NQR_line_MHz": 24.2}, "As2": {"Vzz_1e21_V_per_m2": 12.0, "asymmetry": 0.0, "Vzz_axis": "along c (towards a neighbouring As)", "isotope": "75As", "quadrupole_coupling_size_MHz": 90.4, "highest_NQR_line_MHz": 45.2}}}, "ground_state": {"method": "r²SCAN", "program": "dft", "energy_above_hull_meV_per_atom": 49, "magnetic_order": "none"}, "notes_on_the_results": {"notes": ["In 10²¹ V/m², Vzz comes out as −3.99 (asymmetry 0.76) at Pd. That isn't given as a value, since it's what is left of large parts that cancel, on which our codes have disagreed.", "By Löwdin's projections, As1's p orbital along the axis of Vzz holds 1.13 electrons, and the two across it 1.23 each on average; As2's p orbital along the axis of Vzz holds 1.03 electrons, and the two across it 1.32 each on average. These counts move charge from anions to cations, so they compare only between sites with like neighbours, and to about 0.03 electron. In our tests such counts followed large changes of a gradient, but not always those of about 10%.", "At Ca, a coarser mesh of k-points may change the gradient by up to a quarter, or by 0.04 × 10²¹ V/m² where it is small."]}, "run_times": {"this_property": ["r²SCAN single point with electric field gradients (8 atoms, 2,744 k-points): 13 s on 16 vCPUs (AMD EPYC).", "r²SCAN single point with electric field gradients (8 atoms, 1,280 k-points): 20 s on 4 vCPUs (AMD EPYC).", "r²SCAN single point (8 atoms, 576 k-points): 30 s on 4 vCPUs (AMD EPYC).", "Together these used 6.8 vCPU-minutes."]}}